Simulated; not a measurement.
{"formula": "GaP", "space_group": "F-43m", "property": "point defect", "of": {"defect": "Sn on Ga's site"}, "method": {"name": "DD-RSH-CAM supercell at one k-point, with the atoms relaxed from where r²SCAN left them after a search in PBEsol, and corrected for its size, with r²SCAN's changes of energy in a larger supercell of 128 atoms", "program": "VASP 6.6.1, with our DFT code for the band gap and the permittivities, and pydefect 0.10.1 for the correction", "known_error": "Seventeen donors' levels were 0.19 eV from measured ones on average, but the six deeper than 0.1 eV were 0.4 off and the worst 1.7; those tests had no larger supercell and no relaxation in the hybrid."}, "notes": ["Charges from +1 to −1 were calculated, in a supercell of 54 atoms whose images lie 11.6 Å apart. There, at one mean-value k-point, away from Γ, VASP relaxed eight defect structures with PBEsol, and then, with r²SCAN, the best at each charge that the defect held. A relaxation stops, often at its first step in the second functional, once it is predicted to gain under 4 meV more in the first or 8 meV in the second, and that gain is counted. One that runs out of steps may have up to 50 meV left. The size correction (after Kumagai and Oba) uses a static permittivity of 11.4.", "Only the nearest neighbours are listed, so longer bonds may be left out.", "The remaining notes are on the crystal's structure and ground state.", "The gap in r²SCAN is typically 20 to 30% too narrow, by our tests."], "structure": {"cell": {"a": 5.452}, "sites": [["Ga", "4a", 0, 0, 0], ["P", "4c", 0.25, 0.25, 0.25]], "relaxed_in": "r²SCAN", "starting_structure": "a measured one from the Crystallography Open Database"}, "values": {"host_band_gap_eV": 2.32, "stable_charges": [1, 0], "further_charges_may_be_stable": true, "transition_levels": [{"charges": "+1/0", "above_valence_band_eV": 2.28, "below_conduction_band_eV": 0.04}]}, "measured": ["Measured on GaP (F-43m): defect level below the conduction band 0.065 eV (for Sn, donor, Ga site, optical or Hall).", "Measured on GaP (zincblende, F-43m): defect level below the conduction band 65 meV (for Sn, donor).", "Measured on GaP (F-43m): defect level below the conduction band 65.5 meV (for Sn, donor, Ga site).", "Measured on GaP (zincblende, F-43m): defect level below the conduction band 0.072 eV (for Sn, donor, Ga site)."], "ground_state": {"method": "r²SCAN", "program": "our DFT code", "energy_above_hull_meV_per_atom": 0, "magnetic_order": "none"}, "notes_on_the_results": {"notes": ["VASP then relaxed the perfect cell and four of the defect's structures in DD-RSH-CAM, on the same lattice. The perfect cell's atoms hardly moved. The valence-band top is the perfect cell's highest level, moved by r²SCAN's step from its k-point to the true top, and the gap of 2.3 eV is DD-RSH-CAM's by our DFT code. DD-RSH-CAM's share of exact exchange falls from 100% at short range to 11% at long range, which is the inverse of the crystal's electronic permittivity, and is half way between at 0.4 Å.", "With r²SCAN, VASP also relaxed the states that are stable or nearly so in a larger supercell, of 128 atoms whose images lie 15.4 Å apart, and corrected them likewise. That changed their energies by 0.00 eV at +1, 0.00 eV at 0 and −0.01 eV at −1. DD-RSH-CAM wasn't run in that cell, and its energies at those charges are given the same changes.", "As the Fermi level rises through the gap, the defect's charge goes from +1 to 0. (+1/0) lies 2.28 eV above the valence-band top and 0.04 eV below the conduction-band bottom. No negative state was found to be stable in the gap (but no starting structure put a second electron into the first one's distortion).", "Counting from the valence-band top, the study from r²SCAN's energies, in HSE06's gap of 2.3 eV, has (+1/0) at 2.02 eV. That puts (+1/0) 0.25 eV below HSE06's conduction-band bottom. That study's energy at a charge of 0 isn't plain r²SCAN's, whose self-interaction tends to spread a carrier. The trapped electron's energy is taken from its orbital, as calculated in the same structure without that carrier. Not all of that study's levels are settled.", "At a charge of +1, it has 4 P at 2.47 Å, where Ga had 4 P at 2.36 Å. At a charge of 0, with one unpaired electron and 63% of the atoms' spin on one Sn and two P, it has 4 P at 2.50 to 2.54 Å, where Ga had 4 P at 2.36 Å.", "At a charge of −1 it can rearrange, but the best such structure that was found misses being stable by 0.05 eV where it comes nearest: it has 4 P at 2.53 to 2.83 Å, where Ga had 4 P at 2.36 Å, and lies 0.8 Å off the site.", "The defect's own relaxation in DD-RSH-CAM gained 0.00 eV at +1, 0.02 eV at 0 and 0.03 eV at −1."]}, "run_times": {"this_property": ["Our DFT code, r²SCAN DFPT permittivity and Born charges with their ground state (2 atoms, 7×7×7 k-mesh, 12×12×12 k-mesh for the density and further k-points of its own for the field's response): 11 s on 4 vCPUs (Intel Xeon 6975P-C).", "Our DFT code, RPA@r²SCAN dielectric matrix at one q-point with its ground state (2 atoms, 2×2×2 k-mesh, 364 empty bands, 150 eV screening cutoff): 1 s on 4 vCPUs (AMD EPYC).", "Our DFT code, DD-RSH-CAM single point (2 atoms, 6×6×6 k-mesh): 6 s on 16 vCPUs (AMD EPYC).", "Our DFT code, DD-RSH-CAM's screened stand-in single point with band energies (2 atoms, 6×6×6 k-mesh, bands at 2 k-points): 9 s on 16 vCPUs (AMD EPYC).", "Our DFT code, r²SCAN single point (2 atoms, 6×6×6 k-mesh): 5 s on 4 vCPUs (Intel Xeon).", "Our DFT code, HSE06 single point with band energies (2 atoms, 6×6×6 k-mesh, bands at 2 k-points): 8 s on 16 vCPUs (AMD EPYC).", "Our DFT code, r²SCAN single point with band energies (2 atoms, 432 k-points, bands at 4 k-points): 2 s on 4 vCPUs (AMD EPYC 9R45).", "Our DFT code, r²SCAN DFPT Γ-point phonons, permittivity and Born charges with their ground state (2 atoms, 7×7×7 k-mesh, 12×12×12 k-mesh for the density and further k-points of its own for the field's response): 9 s on 4 vCPUs (Intel Xeon 6975P-C).", "pydefect, finite-size charge corrections, 16 runs: 1 to 4 s each on 4 vCPUs (AMD EPYC), summing to 39 s.", "Its runs, timed or not, include those on the perfect crystal, and the semilocal search for the defect's structures."]}}